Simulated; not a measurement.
{"material": "amorphous SiO₂/largely crystalline HfO₂ with an oxide layer of 75% Pr and 25% Gd", "family": "dipole layers between amorphous silica and largely crystalline hafnia", "design": {"dopant": "Pr", "codopant": "Gd", "share": 25}, "added_cations_1e14_per_cm2": {"Gd": 1.81, "Pr": 5.44}, "method": "Learned potentials made this structure. NEP89 quenched the two films, and PET-MAD relaxed them, and then, with every mass set to 25 u, melted the middle of the stack at 5000 K, held it at 3200 K for 4.5 ps, cooled it to 1400 K in 9 ps and then to 100 K, and relaxed it. r²SCAN in VASP at 420 eV (PAW, Γ point, dipole correction) then relaxed it for up to 12 steps, towards 0.12 eV/Å. Atoms tagged 0 stayed where the potentials put them, and those tagged 2 moved as one body. A threshold shift is the vacuum step of a blank, which is the same stack with a layer of HfO₂, less this stack's. The learned potential is poor for open 4f shells, so it melted Y in place of Gd, and only the DFT relaxation tells the two apart. There Gd is trivalent, with its 4f electrons held in the core, so their levels are left out of the gap. The learned potential is poor for open 4f shells, so it melted La in place of Pr, and only the DFT relaxation tells the two apart. There Pr is trivalent, with its 4f electrons held in the core, so their levels are left out of the gap. Our DFT code has no PAW file of Eu, Gd or Yb with 4f in the core, so VASP calculated these cells. The undoped ones are our DFT code's.", "check_against_measurements": "This method missed its check: for six elements, differences between mean shifts were 0.32 V off, where 0.25 was allowed and predicting no change gives 0.44. That supports a large change's direction, and not its size. The other quantities are unchecked. Measured with Gd alone, in other stacks: about −0.35 V from a cap of unknown dose, though +0.11 V without the gate's silicon overlayer (Caraveo-Frescas et al., Applied Physics Letters, 2012). No measured shift was compared for Pr.", "limits": "There is no silicon channel, gate metal or fixed charge, and the layer was put at the interface by hand. The potentials have no explicit long-range electrostatics. PET-MAD's energies favour large dipoles more than r²SCAN's do, so it probably exaggerates differences between layers. The slab's free faces can set its gap. The melt's height is fixed by an assumed volume for each oxide, which the added thickness mostly repeats.", "note": "This is one small glass. Its step scatters from glass to glass by 0.6 to 1.2 V, depending on the layer, so only the mean of many is a prediction. A state's shares are of its weight inside VASP's PAW spheres, and another division would give other shares.", "caution": "Some of these results are doubtful; see the notes after them.", "zero_of_the_shifts": "The blank only adds HfO₂ to HfO₂, which should shift nothing, yet its vacuum step lies 0.26 ± 0.05 V from that of the stack with no layer, for an unknown cause. So the zero of these shifts is unsure by about that much, and those from the blank were mostly more negative than the measured ones.", "threshold_shift_of_all_cells_V": {"mean": -0.551, "standard_error": 0.065, "cells": 128, "mean_from_the_stack_with_no_layer": -0.287}, "r2SCAN": {"vacuum_step_hafnia_less_silica_eV": -0.567, "slab_gap_eV": 4.181, "highest_filled_state_shares": {"O": 0.92, "Si": 0.0, "Hf": 0.08, "Gd": 0.0, "Pr": 0.0}, "lowest_empty_state_shares": {"O": 0.17, "Si": 0.0, "Hf": 0.52, "Gd": 0.02, "Pr": 0.3}, "threshold_shift_V": -0.349, "largest_force_left_eV_per_angstrom": 0.159, "dopants": {"Gd": {"effective_coordination_number": 4.11, "oxygen_bond_angstrom": 2.25, "share_of_its_oxygens_on_Si": 0.44, "share_of_its_oxygens_on_Hf": 0.44}, "Pr": {"effective_coordination_number": 5.55, "oxygen_bond_angstrom": 2.437, "share_of_its_oxygens_on_Si": 0.35, "share_of_its_oxygens_on_Hf": 0.68}}, "Si_O_Si_bridges": 41, "oxygens_on_one_Si": 14, "O_O_bonds": 0}, "structure_from_the_learned_potentials": {"cell_angstrom": [10.5, 10.5, 30.0], "elements": "O O O O O O O O O O Si O O Si O Si O Si Si Si O O Si O Si Si O O O O O O O O O Si Si Si Si O O O O Si Si Si Si O O O O O O Si O Si Si Si O Si Si O O O Si O O O O O O O O O Hf O O Hf O O O O Hf Hf O Hf Hf O O O O O O O Hf Hf Hf O O O Hf O O O O Hf O O O O O Hf Hf O O O O Hf O O O Hf Hf O O Hf Hf O O O Hf O Hf O O Hf Hf O Hf O Hf O O O O Gd Pr O Pr O O O O O O Pr O Pr Pr O Pr O Gd O", "tags": "11111101011001100110110011000111111010000000110010101101010001010100000021221212222211112112111112211221111222121222221121212211222221111121221111111111111111111111", "positions_angstrom": [[3.531, 2.581, 14.22], [7.634, 4.421, 10.324], [9.066, 9.964, 10.827], [0.939, 0.602, 10.525], [0.935, 6.73, 10.406], [8.088, 3.611, 12.677], [4.453, 9.65, 6.968], [2.259, 5.782, 13.515], [8.537, 1.467, 6.519], [8.625, 7.19, 10.627], [7.093, 4.745, 13.402], [7.376, 3.233, 5.206], [0.946, 4.693, 7.208], [5.01, 2.73, 13.621], [5.788, 10.44, 10.681], [6.876, 3.673, 9.129], [5.668, 2.308, 6.731], [5.745, 0.343, 12.242], [0.843, 2.263, 10.474], [7.638, 4.477, 6.247], [9.931, 5.043, 11.323], [6.964, 2.102, 9.608], [7.037, 1.801, 5.991], [3.736, 7.984, 9.027], [2.039, 5.638, 15.118], [10.225, 10.242, 9.763], [4.227, 7.091, 6.62], [0.634, 2.072, 6.799], [2.06, 8.692, 7.101], [9.778, 0.131, 13.308], [5.531, 4.819, 16.813], [3.943, 5.972, 10.706], [7.825, 8.617, 12.618], [9.73, 2.591, 10.733], [10.047, 2.976, 16.85], [10.15, 5.696, 7.232], [0.772, 2.926, 15.78], [1.544, 3.213, 7.537], [5.978, 0.838, 9.378], [6.539, 0.26, 5.614], [0.088, 8.867, 8.933], [5.784, 6.479, 8.596], [7.687, 3.846, 7.745], [4.573, 2.698, 7.857], [7.379, 7.404, 11.619], [4.81, 6.989, 9.825], [0.469, 8.68, 7.351], [9.09, 5.178, 6.106], [5.939, 7.64, 10.889], [5.279, 3.87, 8.772], [4.923, 9.793, 13.093], [10.352, 9.984, 6.576], [1.694, 2.87, 11.694], [8.61, 10.042, 12.384], [9.738, 0.863, 8.706], [8.852, 3.839, 11.255], [5.798, 6.813, 6.989], [9.92, 6.308, 10.213], [4.536, 1.378, 8.813], [9.944, 0.983, 7.106], [3.575, 8.362, 7.438], [7.151, 6.17, 12.66], [6.461, 5.6, 6.16], [6.009, 2.19, 14.789], [6.073, 9.755, 6.831], [5.115, 1.847, 12.264], [9.519, 5.755, 8.725], [6.605, 8.215, 6.679], [3.15, 3.108, 7.196], [6.627, 10.364, 8.246], [1.504, 2.949, 9.125], [10.481, 7.232, 6.834], [4.602, 1.366, 22.977], [1.502, 10.24, 18.97], [1.099, 8.087, 24.366], [1.097, 9.341, 22.783], [8.693, 7.421, 16.921], [6.348, 5.503, 23.266], [4.731, 8.666, 18.062], [1.102, 6.616, 22.978], [6.348, 4.128, 24.736], [8.095, 9.343, 22.783], [9.849, 5.504, 23.266], [4.601, 2.836, 24.368], [6.271, 1.624, 17.722], [6.878, 1.855, 19.502], [10.023, 3.847, 18.926], [0.428, 7.731, 19.546], [8.099, 6.619, 22.976], [8.801, 2.167, 19.258], [9.994, 10.271, 21.076], [1.102, 4.09, 22.786], [5.971, 5.851, 21.143], [6.552, 0.181, 20.917], [4.547, 6.641, 17.377], [2.053, 6.304, 19.608], [1.262, 9.216, 20.677], [2.851, 1.688, 24.794], [2.849, 4.129, 24.744], [2.757, 0.179, 21.141], [8.212, 9.509, 20.644], [9.844, 1.689, 24.793], [2.851, 6.94, 24.794], [6.566, 3.786, 19.951], [7.673, 7.678, 20.452], [7.329, 5.77, 16.635], [0.751, 9.128, 16.833], [6.348, 9.38, 24.742], [8.1, 1.371, 22.968], [4.599, 6.618, 22.975], [6.458, 6.675, 18.389], [9.847, 0.253, 23.267], [2.653, 1.404, 19.541], [6.348, 6.937, 24.793], [9.849, 6.939, 24.792], [4.605, 9.342, 22.781], [4.596, 4.091, 22.785], [2.849, 0.254, 23.266], [2.519, 7.397, 17.862], [4.276, 2.561, 19.833], [1.098, 1.366, 22.983], [4.602, 4.355, 20.613], [4.601, 8.087, 24.366], [8.12, 9.988, 18.739], [2.849, 9.38, 24.735], [8.099, 2.837, 24.362], [7.619, 5.67, 19.884], [6.007, 7.378, 15.849], [8.099, 4.095, 22.78], [6.354, 1.686, 24.791], [8.098, 8.088, 24.367], [9.848, 4.131, 24.738], [6.351, 0.251, 23.266], [3.507, 0.791, 17.827], [1.127, 2.587, 19.204], [2.808, 9.423, 17.255], [0.182, 7.301, 17.311], [1.871, 4.133, 15.8], [1.099, 2.839, 24.37], [2.831, 7.897, 20.674], [2.85, 5.501, 23.271], [9.844, 9.38, 24.738], [0.736, 5.414, 18.336], [2.797, 5.185, 21.157], [8.371, 4.848, 18.081], [2.075, 5.216, 11.468], [10.04, 0.569, 17.734], [3.467, 6.21, 15.676], [4.538, 2.663, 16.674], [8.353, 0.06, 16.085], [7.34, 0.576, 12.684], [7.682, 4.785, 14.889], [3.973, 5.575, 19.033], [9.43, 5.011, 20.491], [0.756, 6.468, 15.617], [5.079, 8.158, 20.611], [5.535, 4.262, 13.293], [1.693, 1.174, 13.574], [4.436, 7.78, 14.054], [1.502, 1.473, 15.956], [8.364, 1.812, 14.714], [3.346, 9.207, 15.397], [7.08, 9.064, 17.057], [0.135, 2.761, 14.28]]}, "structure_after_r2SCAN": {"cell_angstrom": [10.5, 10.5, 30.0], "elements": "O O O O O O O O O O Si O O Si O Si O Si Si Si O O Si O Si Si O O O O O O O O O Si Si Si Si O O O O Si Si Si Si O O O O O O Si O Si Si Si O Si Si O O O Si O O O O O O O O O Hf O O Hf O O O O Hf Hf O Hf Hf O O O O O O O Hf Hf Hf O O O Hf O O O O Hf O O O O O Hf Hf O O O O Hf O O O Hf Hf O O Hf Hf O O O Hf O Hf O O Hf Hf O Hf O Hf O O O O Gd Pr O Pr O O O O O O Pr O Pr Pr O Pr O Gd O", "tags": "11111101011001100110110011000111111010000000110010101101010001010100000021221212222211112112111112211221111222121222221121212211222221111121221111111111111111111111", "positions_angstrom": [[3.467, 2.663, 14.255], [7.64, 4.424, 10.312], [9.108, 10.011, 10.85], [0.965, 0.611, 10.497], [0.961, 6.706, 10.385], [8.028, 3.701, 12.69], [4.453, 9.65, 6.968], [2.095, 5.986, 13.532], [8.537, 1.467, 6.519], [8.657, 7.232, 10.62], [6.988, 4.84, 13.363], [7.376, 3.233, 5.206], [0.946, 4.693, 7.208], [4.945, 2.79, 13.636], [5.788, 10.477, 10.704], [6.876, 3.673, 9.129], [5.668, 2.308, 6.731], [5.778, 0.382, 12.268], [0.857, 2.269, 10.493], [7.638, 4.477, 6.247], [9.916, 5.071, 11.336], [6.967, 2.101, 9.593], [7.037, 1.801, 5.991], [3.736, 7.984, 9.027], [1.797, 5.83, 15.132], [10.247, 10.253, 9.762], [4.227, 7.091, 6.62], [0.634, 2.072, 6.799], [2.06, 8.692, 7.101], [9.801, 0.212, 13.335], [5.251, 5.024, 16.801], [3.987, 6.046, 10.761], [7.876, 8.673, 12.609], [9.742, 2.612, 10.78], [9.764, 3.196, 16.753], [10.15, 5.696, 7.232], [0.541, 3.124, 15.742], [1.544, 3.213, 7.537], [5.978, 0.838, 9.378], [6.539, 0.26, 5.614], [0.088, 8.867, 8.933], [5.784, 6.479, 8.596], [7.687, 3.846, 7.745], [4.573, 2.698, 7.857], [7.397, 7.484, 11.595], [4.842, 7.035, 9.838], [0.469, 8.68, 7.351], [9.09, 5.178, 6.106], [5.992, 7.745, 10.812], [5.279, 3.87, 8.772], [5.053, 9.805, 13.165], [10.352, 9.984, 6.576], [1.708, 2.857, 11.721], [8.647, 10.102, 12.403], [9.738, 0.863, 8.706], [8.842, 3.865, 11.278], [5.798, 6.813, 6.989], [9.928, 6.318, 10.213], [4.536, 1.378, 8.813], [9.944, 0.983, 7.106], [3.575, 8.362, 7.438], [7.103, 6.235, 12.588], [6.461, 5.6, 6.16], [5.954, 2.333, 14.827], [6.073, 9.755, 6.831], [5.083, 1.853, 12.318], [9.519, 5.755, 8.725], [6.605, 8.215, 6.679], [3.15, 3.108, 7.196], [6.627, 10.364, 8.246], [1.504, 2.949, 9.125], [10.481, 7.232, 6.834], [4.269, 1.581, 22.905], [1.247, 10.441, 18.89], [0.766, 8.302, 24.294], [0.764, 9.556, 22.711], [8.405, 7.61, 16.842], [6.015, 5.717, 23.194], [4.398, 8.884, 18.038], [0.769, 6.83, 22.907], [6.015, 4.343, 24.664], [7.762, 9.558, 22.712], [9.516, 5.719, 23.194], [4.268, 3.05, 24.296], [6.005, 1.661, 17.766], [6.602, 2.07, 19.506], [9.705, 4.092, 18.868], [0.115, 7.979, 19.485], [7.766, 6.833, 22.904], [8.491, 2.41, 19.192], [9.677, 10.484, 21.021], [0.769, 4.304, 22.714], [5.652, 6.054, 21.092], [6.264, 0.377, 20.84], [4.274, 6.874, 17.379], [1.747, 6.568, 19.564], [0.953, 9.463, 20.619], [2.518, 1.903, 24.722], [2.516, 4.344, 24.673], [2.408, 0.448, 21.073], [7.913, 9.686, 20.594], [9.511, 1.904, 24.722], [2.518, 7.154, 24.722], [6.228, 3.995, 19.901], [7.315, 7.88, 20.408], [7.034, 5.986, 16.583], [0.444, 9.336, 16.796], [6.016, 9.594, 24.67], [7.766, 1.586, 22.896], [4.266, 6.832, 22.903], [6.178, 6.882, 18.34], [9.514, 0.468, 23.195], [2.339, 1.637, 19.443], [6.015, 7.152, 24.721], [9.516, 7.154, 24.72], [4.272, 9.557, 22.709], [4.263, 4.305, 22.713], [2.516, 0.468, 23.194], [2.206, 7.641, 17.821], [3.907, 2.848, 19.701], [0.765, 1.581, 22.911], [4.267, 4.586, 20.567], [4.268, 8.302, 24.294], [7.962, 10.132, 18.697], [2.516, 9.595, 24.663], [7.766, 3.052, 24.29], [7.287, 5.876, 19.824], [5.694, 7.579, 15.814], [7.766, 4.31, 22.708], [6.021, 1.901, 24.719], [7.765, 8.302, 24.295], [9.514, 4.346, 24.666], [6.018, 0.465, 23.194], [3.201, 1.025, 17.737], [0.768, 2.746, 19.086], [2.478, 9.661, 17.193], [-0.118, 7.526, 17.269], [1.675, 4.304, 15.782], [0.766, 3.054, 24.298], [2.485, 8.134, 20.657], [2.517, 5.716, 23.199], [9.511, 9.595, 24.667], [0.441, 5.634, 18.322], [2.465, 5.405, 21.095], [8.065, 5.055, 18.029], [2.114, 5.219, 11.51], [9.793, 0.835, 17.754], [3.192, 6.435, 15.716], [4.401, 2.829, 16.653], [8.212, 0.292, 16.068], [7.379, 0.657, 12.669], [7.477, 4.956, 14.885], [3.703, 5.9, 19.06], [9.1, 5.233, 20.425], [0.492, 6.63, 15.614], [4.76, 8.326, 20.555], [5.45, 4.306, 13.2], [1.562, 1.234, 13.695], [4.13, 7.955, 14.096], [1.21, 1.645, 15.98], [8.302, 1.954, 14.62], [2.95, 9.513, 15.279], [6.855, 9.352, 16.99], [0.001, 2.947, 14.208]]}, "notes_on_the_results": {"known_limit": "Where our DFT code holds a lanthanide's 4f shell in the core, it uses pslibrary's PAW files with an added f projector. That projector was set by agreement with VASP, so a repeat in VASP isn't wholly independent. "}, "run_times": ["melt and quench of 2 cells with the learned potential PET-MAD, 64 runs (164 atoms): 1,934 to 5,823 s each on 4 vCPUs (AMD EPYC, Intel Xeon).", "r²SCAN relaxation in VASP, 128 runs (164 atoms): 898 to 4,539 s each on 16 vCPUs (AMD EPYC, Intel Xeon).", "HSE06 single point in VASP, 4 runs (164 atoms): 1,324 to 2,390 s each on 16 vCPUs (AMD EPYC, Intel Xeon)."]}